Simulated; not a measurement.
{"subject": "Diffusion of La along the coincidence interface of Mo(001) with TiN(001)", "series": ["Solutes and the host's own atoms diffusing along the coincidence interface of Mo(001) with TiN(001), in which the moving element changes", "Diffusion of La along interfaces of Mo (bcc), in which the liner or cap changes"], "method": "Plane-wave PAW r²SCAN, at a cutoff of 510 eV, with no spin–orbit coupling, zero-point energy, tunnelling or entropy. The periodic cell has 146 sites and one defect, 8.9 Å from its images. Its size is fixed, as are the atoms at its second interface, 15.0 Å away through the Mo and 8.6 Å on the other side. The perfect crystal's cell has 128 sites, and meshes that are about as dense. A learned potential proposed the defect's forms and the hops between them, some of several atoms at once, from 4.5 Å into the Mo, where heights are negative, to 1.0 Å beyond the interface. The guest wasn't tried on the sites of the TiN or inside that, where it may lie lower. An optimiser of ours then relaxed on r²SCAN's forces the forms that might be lowest, and the forms and saddles of the lowest routes, aiming at 0.03 eV/Å, on 5 k-points and with a Gaussian smearing of 0.25 eV. Those runs had no spin. It passed by those of the host's hops that the potential, corrected by the case's DFT results, put about 0.3 eV or more under their route's top. For some lesser hop it found only a path that stays under the route's top, and no saddle. Hops in which atoms pass from site to site in a ring round the cell were left out. Each relaxed hop was traced from end to end, in steps that move no atom by more than about 1 Å, so a short one may have no points but its ends and its top. No frequencies were calculated. Each energy is a single point on 33 k-points, with a search for lower electronic states, extrapolated from a smearing of 0.15 eV. There the program solves a few k-points and interpolates to the rest, and the search's trials take a coarser mesh. The other methods are such single points on r²SCAN's deciding structures, on 33 k-points, scaled to their own volume of Mo: PBEsol (480 eV, lengths × 0.9932) and RPBE (480 eV, lengths × 1.008). Lengths, charges and moments are r²SCAN's. A route is a chain of hops that carries La on without end, at least partly along the named direction, and its migration barrier is its highest point over that defect's lowest form. A guest and its vacancy or extra atom travel together, within about half the cell's width, so routes on which they part are left out. Each activation energy counts from the lowest state in its own cell, so where the interface binds the mover it can have a higher one than the crystal and still carry more. An activation energy adds the cost of forming that defect from the lowest state of La in the same cell, with the host's atoms taken from or given to the perfect crystal.", "known_errors": "In random cases without a gap, a second search, twice as hard and on another potential, changed the easiest direction's value by 0.03 eV on average (2% of the mean value), and by over 0.1 eV in 4 of 32, and the other direction's by 0.02 eV on average (1% of the mean value), and by over 0.1 eV in 3 of 32. In tests, mostly of metals' grain boundaries, a new search in a cell of about twice the area changed the easiest direction's value by 0.15 eV on average (8% of the mean value), and by over 0.1 eV in 7 of 12, and the other direction's by 0.13 eV on average (6% of the mean value), and by over 0.1 eV in 3 of 11. One ordered boundary or interface at 0 K isn't a real one, which is more disordered and has many routes.", "lab_check": "This sort missed its lab check, of activation energies along wires' interfaces. Differences between liners or caps were off by 0.39 eV, or 128% of their measured size. Real liners and caps are often amorphous, and ours are crystals.", "clean_interface": {"method": "r²SCAN", "surface_cells_of_wire_and_partner": [8, 9], "angle_between_their_shortest_lattice_vectors_deg": 45.0, "wire_strain_percent": 0, "partner_principal_strains_percent": [-0.7, -0.7], "wire_thickness_A": 15.0, "partner_thickness_A": 8.7, "wire_atoms_in_a_full_layer": 8, "wire_atoms_added_at_the_interface": 2, "wires_outer_layers": [{"atoms": 10, "spacing_from_the_partners_first_layer_A": 2.23}], "pairs_across_the_interface": {"Mo-N": {"shortest_A": 2.03, "within_2.7_A": {"pairs_per_nm2": 11.3, "mean_A": 2.19}}, "Mo-Ti": {"shortest_A": 2.56, "within_3.77_A": {"pairs_per_nm2": 46.6, "mean_A": 3.04}}}, "work_of_separation_J_m2": 2.38, "parted_face": "The faces keep the interface's own arrangement or number of atoms, so they aren't both perfect.", "work_of_adhesion_against_a_perfect_face_J_m2": 2.26, "work_of_parting_one_layer_within_the_wire_J_m2": 4.89, "found_by": "learned potentials' searches over translations and the number of the wire's atoms, with the lowest forms relaxed in r²SCAN. The orientation and termination were chosen, and the interface was kept sharp."}, "in_the_perfect_crystal": [{"defect": "La on a site", "searched": {"PET-MAD": {"starts": 5, "forms": 1}, "r²SCAN": {"forms": 1}}, "forms": [{"form": "A", "La": {"neighbours_A": {"Mo": [2.79, 2.79, 2.79, 2.79, 2.79, 2.79, 2.79, 2.79, 3.23, 3.23, 3.23, 3.23, 3.23, 3.23]}, "next_atom_beyond_those_A": 4.47, "Voronoi_volume_A3": 16.8, "from_the_nearest_Mo_site_A": 0.0, "Bader_charge_e": 0.42}, "over_the_lowest_form_eV": {"r²SCAN": 0.0}}], "lowest_form_over_the_lowest_state_of_La_here_eV": {"r²SCAN": 0.0, "PBEsol": 0.0, "RPBE": 0.0}}, {"defect": "La in place of Mo, with one Mo vacancy", "searched": {"PET-MAD": {"starts": 25, "forms": 6, "paths": 15}, "r²SCAN": {"forms": 2, "paths": 1}}, "forms": [{"form": "A", "La": {"neighbours_A": {"Mo": [2.77, 2.77, 2.78, 2.78, 2.78, 2.78]}, "next_atom_beyond_those_A": 3.44, "Voronoi_volume_A3": 21.0, "from_the_nearest_Mo_site_A": 1.36, "Bader_charge_e": 0.69}, "emptiest_Mo_site_before_it_was_emptied": {"neighbours_A": {"Mo": [2.73, 2.73, 2.73, 2.73, 2.73, 2.73, 2.73, 2.73, 3.15, 3.15, 3.15, 3.15, 3.15, 3.15]}, "next_atom_beyond_those_A": 4.46, "Voronoi_volume_A3": 15.6}, "nearest_atom_to_that_site_now_A": 1.37, "La_to_that_A": 1.37, "over_the_lowest_form_eV": {"r²SCAN": 0.0}}, {"form": "B", "La": {"neighbours_A": {"Mo": [2.77, 2.77, 2.79, 2.79, 2.8, 2.8, 2.82, 2.82, 3.21, 3.21, 3.23, 3.23, 3.25, 3.25]}, "next_atom_beyond_those_A": 4.44, "Voronoi_volume_A3": 16.8, "from_the_nearest_Mo_site_A": 0.05, "Bader_charge_e": 0.43}, "emptiest_Mo_site_before_it_was_emptied": {"neighbours_A": {"Mo": [2.73, 2.73, 2.73, 2.73, 2.73, 2.73, 2.73, 2.73, 3.15, 3.15, 3.15, 3.15, 3.15, 3.15]}, "next_atom_beyond_those_A": 4.46, "Voronoi_volume_A3": 15.6}, "nearest_atom_to_that_site_now_A": 2.67, "La_to_that_A": 4.41, "over_the_lowest_form_eV": {"r²SCAN": 1.47}}], "lowest_form_over_the_lowest_state_of_La_here_eV": {"r²SCAN": 1.51, "PBEsol": 1.65, "RPBE": 1.37}, "main_hops": [{"hop": 1, "between_forms": ["A", "B"], "atoms_that_move_A": [["Mo", 2.7], ["La", 1.32]], "La_at_the_top": {"neighbours_A": {"Mo": [2.75, 2.75, 2.76, 2.85, 2.88, 2.88, 2.97, 3.07, 3.13, 3.17, 3.17, 3.31, 3.31, 3.32]}, "next_atom_beyond_those_A": 4.27, "Voronoi_volume_A3": 17.8, "Bader_charge_e": 0.55}, "top_over_its_two_ends_eV": {"r²SCAN": [2.47, 1.01]}, "top_over_the_lowest_form_eV": {"r²SCAN": 2.47}}], "lowest_route_in_any_direction": {"hops_in_a_repeat": 4, "repeat_A": 3.15, "highest_hop": 1, "migration_barrier_eV": {"r²SCAN": 2.47, "PBEsol": 2.24, "RPBE": 2.2}}}, {"defect": "La as an interstitial, or on a site beside an interstitial Mo atom", "not_calculated": "The learned potential put this defect's forms, and any routes that it found, over 1 eV above another's."}], "at_the_interface": [{"defect": "La on a site", "searched": {"PET-MAD": {"starts": 29, "forms": 13}, "r²SCAN": {"forms": 2}}, "forms": [{"form": "A", "La": {"height_A": -1.31, "neighbours_A": {"N": [2.53], "Mo": [2.87, 2.87, 2.87, 2.87]}, "next_atom_beyond_those_A": 3.22, "Voronoi_volume_A3": 19.5, "from_the_nearest_Mo_site_A": 0.03, "Bader_charge_e": 0.98}, "over_the_lowest_form_eV": {"r²SCAN": 0.0}}], "lowest_form_over_the_lowest_state_of_La_here_eV": {"r²SCAN": 0.0, "PBEsol": 0.0, "RPBE": 0.0}}, {"defect": "La in place of Mo, with one Mo vacancy", "searched": {"PET-MAD": {"starts": 197, "forms": 148, "paths": 305}, "r²SCAN": {"forms": 41, "paths": 13, "further_tops_looked_at": 9}}, "forms": [{"form": "A", "La": {"height_A": -1.74, "neighbours_A": {"N": [2.85], "Mo": [3.02, 3.09, 3.1, 3.23, 3.24, 3.33, 3.42, 3.49, 3.49, 3.56, 3.56], "Ti": [3.43, 3.44]}, "next_atom_beyond_those_A": 3.72, "Voronoi_volume_A3": 23.9, "from_the_nearest_Mo_site_A": 1.1, "Bader_charge_e": 1.19}, "emptiest_Mo_site_before_it_was_emptied": {"height_A": -3.08, "neighbours_A": {"Mo": [2.51, 2.58, 2.69, 2.69, 2.73, 2.8, 2.91, 2.91, 3.07, 3.15, 3.15, 3.19, 3.19]}, "next_atom_beyond_those_A": 4.12, "Voronoi_volume_A3": 15.9}, "nearest_atom_to_that_site_now_A": 1.43, "La_to_that_A": 1.43, "over_the_lowest_form_eV": {"r²SCAN": 0.0}}, {"form": "B", "La": {"height_A": -1.74, "neighbours_A": {"N": [2.86], "Mo": [3.03, 3.1, 3.1, 3.24, 3.24, 3.33, 3.42, 3.49, 3.5, 3.56, 3.56], "Ti": [3.44, 3.44]}, "next_atom_beyond_those_A": 3.73, "Voronoi_volume_A3": 23.9, "from_the_nearest_Mo_site_A": 1.1, "Bader_charge_e": 1.19}, "emptiest_Mo_site_before_it_was_emptied": {"height_A": -3.08, "neighbours_A": {"Mo": [2.52, 2.58, 2.69, 2.69, 2.74, 2.8, 2.91, 2.91, 3.08, 3.15, 3.15, 3.19, 3.19]}, "next_atom_beyond_those_A": 4.11, "Voronoi_volume_A3": 15.9}, "nearest_atom_to_that_site_now_A": 1.43, "La_to_that_A": 1.43, "over_the_lowest_form_eV": {"r²SCAN": 0.01}}, {"form": "C", "La": {"height_A": -1.71, "neighbours_A": {"N": [2.83], "Mo": [2.99, 3.1, 3.11, 3.26, 3.28, 3.28, 3.46, 3.48, 3.48, 3.57, 3.57], "Ti": [3.4, 3.4]}, "next_atom_beyond_those_A": 3.71, "Voronoi_volume_A3": 23.7, "from_the_nearest_Mo_site_A": 1.1, "Bader_charge_e": 1.17}, "emptiest_Mo_site_before_it_was_emptied": {"height_A": -3.08, "neighbours_A": {"Mo": [2.52, 2.58, 2.69, 2.69, 2.73, 2.81, 2.91, 2.91, 3.06, 3.14, 3.14, 3.19, 3.19]}, "next_atom_beyond_those_A": 4.11, "Voronoi_volume_A3": 15.9}, "nearest_atom_to_that_site_now_A": 1.44, "La_to_that_A": 1.44, "over_the_lowest_form_eV": {"r²SCAN": 0.03}}, {"form": "D", "La": {"height_A": -1.35, "neighbours_A": {"N": [2.5], "Mo": [2.62, 2.62]}, "next_atom_beyond_those_A": 3.07, "Voronoi_volume_A3": 21.4, "from_the_nearest_Mo_site_A": 0.67, "Bader_charge_e": 0.96}, "emptiest_Mo_site_before_it_was_emptied": {"height_A": -1.83, "neighbours_A": {"Ti": [2.56], "Mo": [2.6, 2.61, 2.61, 2.61, 2.74, 2.86, 2.86, 2.86, 2.86]}, "next_atom_beyond_those_A": 3.54, "Voronoi_volume_A3": 15.3}, "nearest_atom_to_that_site_now_A": 2.19, "La_to_that_A": 2.19, "over_the_lowest_form_eV": {"r²SCAN": 0.12}}, {"form": "E", "La": {"height_A": -1.18, "neighbours_A": {"N": [2.66, 2.87], "Mo": [2.72, 2.76, 3.19, 3.3, 3.31, 3.31], "Ti": [2.82, 3.01]}, "next_atom_beyond_those_A": 3.45, "Voronoi_volume_A3": 20.6, "from_the_nearest_Mo_site_A": 0.83, "Bader_charge_e": 0.95}, "emptiest_Mo_site_before_it_was_emptied": {"height_A": -0.82, "neighbours_A": {"N": [2.03]}, "next_atom_beyond_those_A": 2.51, "Voronoi_volume_A3": 15.1}, "nearest_atom_to_that_site_now_A": 1.79, "La_to_that_A": 1.79, "over_the_lowest_form_eV": {"r²SCAN": 0.63}}, {"form": "F", "La": {"height_A": -1.11, "neighbours_A": {"N": [2.65, 2.79], "Ti": [2.82, 2.91], "Mo": [2.94, 2.97, 3.07, 3.08, 3.17, 3.18, 3.24, 3.28]}, "next_atom_beyond_those_A": 3.46, "Voronoi_volume_A3": 19.6, "from_the_nearest_Mo_site_A": 1.25, "Bader_charge_e": 0.98}, "emptiest_Mo_site_before_it_was_emptied": {"height_A": -1.83, "neighbours_A": {"Ti": [2.56], "Mo": [2.6, 2.61, 2.61, 2.61, 2.74, 2.86, 2.86, 2.86, 2.86]}, "next_atom_beyond_those_A": 3.54, "Voronoi_volume_A3": 15.3}, "nearest_atom_to_that_site_now_A": 1.7, "La_to_that_A": 4.47, "host_atoms_well_off_their_sites": 2, "over_the_lowest_form_eV": {"r²SCAN": 1.42}}, {"form": "G", "La": {"height_A": -1.15, "neighbours_A": {"N": [2.55, 3.0], "Mo": [2.73, 2.89, 3.01, 3.03, 3.05, 3.07], "Ti": [2.88, 2.95]}, "next_atom_beyond_those_A": 3.38, "Voronoi_volume_A3": 19.1, "from_the_nearest_Mo_site_A": 0.86, "Bader_charge_e": 0.86}, "emptiest_Mo_site_before_it_was_emptied": {"height_A": -1.83, "neighbours_A": {"Ti": [2.56], "Mo": [2.6, 2.61, 2.61, 2.61, 2.74, 2.86, 2.86, 2.86, 2.86]}, "next_atom_beyond_those_A": 3.54, "Voronoi_volume_A3": 15.3}, "nearest_atom_to_that_site_now_A": 2.21, "La_to_that_A": 4.47, "host_atoms_well_off_their_sites": 1, "over_the_lowest_form_eV": {"r²SCAN": 2.27}}], "lowest_form_over_the_lowest_state_of_La_here_eV": {"r²SCAN": 0.47, "PBEsol": 0.54, "RPBE": 0.36}, "main_hops": [{"hop": 1, "between_forms": ["E", "D"], "atoms_that_move_A": [["Mo", 2.76], ["Mo", 2.45], ["La", 1.28]], "La_at_the_top": {"height_A": -1.25, "neighbours_A": {"N": [2.54], "Mo": [2.64, 2.9, 3.01, 3.1, 3.13], "Ti": [2.93, 3.15]}, "next_atom_beyond_those_A": 3.25, "Voronoi_volume_A3": 20.1, "Bader_charge_e": 0.92}, "top_over_its_two_ends_eV": {"r²SCAN": [1.37, 1.88]}, "top_over_the_lowest_form_eV": {"r²SCAN": 2.0}}, {"hop": 2, "between_forms": ["F", "G"], "atoms_that_move_A": [["Mo", 1.51]], "Mo_at_the_top": {"height_A": -1.15, "neighbours_A": {"Mo": [2.4, 2.51, 2.67, 2.96], "N": [2.45], "Ti": [2.52], "La": [2.88]}, "next_atom_beyond_those_A": 3.06, "Voronoi_volume_A3": 15.8, "Bader_charge_e": -0.1}, "top_over_its_two_ends_eV": {"r²SCAN": [0.98, 0.14]}, "top_over_the_lowest_form_eV": {"r²SCAN": 2.4}}], "lowest_route_along_[010]": {"hops_in_a_repeat": 20, "repeat_A": {"[010]": 6.3, "[-100]": 6.3}, "highest_hop": 2, "migration_barrier_eV": {"r²SCAN": 2.4, "PBEsol": 2.36, "RPBE": 2.37}}, "lowest_route_along_[-100]": {"hops_in_a_repeat": 20, "repeat_A": {"[010]": 6.3, "[-100]": 6.3}, "highest_hop": 2, "migration_barrier_eV": {"r²SCAN": 2.4, "PBEsol": 2.36, "RPBE": 2.37}}}, {"defect": "La as an interstitial, or on a site beside an interstitial Mo atom", "not_calculated": "The learned potential put this defect's forms, and any routes that it found, over 1 eV above another's."}], "result": {"in the perfect crystal": {"carried_in_r²SCAN_by": "La in place of Mo, with one Mo vacancy", "activation_energy_eV": {"r²SCAN": 3.99, "PBEsol": 3.9, "RPBE": 3.57}}, "along [010]": {"carried_in_r²SCAN_by": "La in place of Mo, with one Mo vacancy", "activation_energy_eV": {"r²SCAN": 2.87, "PBEsol": 2.9, "RPBE": 2.73}}, "along [-100]": {"carried_in_r²SCAN_by": "La in place of Mo, with one Mo vacancy", "activation_energy_eV": {"r²SCAN": 2.87, "PBEsol": 2.9, "RPBE": 2.73}}, "segregation_energy_eV_negative_if_bound": {"r²SCAN": -3.19, "PBEsol": -2.99, "RPBE": -3.01}, "easiest_top_over_the_lowest_state_in_the_perfect_crystal_eV": {"r²SCAN": -0.32, "PBEsol": -0.09, "RPBE": -0.28}, "easiest_direction_less_the_perfect_crystal_eV": {"r²SCAN": -1.11, "PBEsol": -1.0, "RPBE": -0.84}, "agreement": "The methods agree on the sign. In r²SCAN, PBEsol and RPBE the activation energy is lower along the interface. They span 0.27 eV, or 24% of the largest.", "with_the_segregation_energy_counted": {"about": "That difference plus the segregation energy is the change in the activation energy of the flux of La, while it's dilute and in equilibrium with the perfect crystal. A strongly bound one soon fills its sites, and then gains less.", "easiest_direction_less_the_perfect_crystal_eV": {"r²SCAN": -4.31, "PBEsol": -3.99, "RPBE": -3.85}, "agreement": "The methods agree on the sign. In r²SCAN, PBEsol and RPBE that flux has a lower activation energy along the interface. They span 0.46 eV, or 11% of the largest."}, "log10_rates": {"about": "The common logarithm of (kT/h) exp(−E/kT), per second, with that activation energy as E. The prefactor is assumed, and entropies and correlation are left out, so it may be off by a few powers of ten.", "at_100_C": {"easiest direction": {"r²SCAN": -25.9, "PBEsol": -26.3, "RPBE": -24.0, "spread": 2.3}, "perfect crystal": {"r²SCAN": -41.0, "PBEsol": -39.8, "RPBE": -35.3, "spread": 5.7}}, "at_400_C": {"easiest direction": {"r²SCAN": -8.3, "PBEsol": -8.6, "RPBE": -7.3, "spread": 1.3}, "perfect crystal": {"r²SCAN": -16.7, "PBEsol": -16.1, "RPBE": -13.6, "spread": 3.1}}}}, "structures": {"of": "La in place of Mo, with one Mo vacancy, at the interface, relaxed in r²SCAN", "cell_A": [[6.3013, 6.3013, 0.0], [-6.3013, 6.3013, 0.0], [-0.3913, -0.3913, 23.6406]], "interface_at_z_A": 11.82, "symbols": "Ti N Ti N Ti N Ti N Ti N Ti N Ti N Ti N Ti N Mo Mo Mo Mo Mo Mo Mo Mo Ti N Ti N Ti N Ti N Ti N Ti N Ti N Ti N Ti N Ti N Ti N Ti N Ti N Ti N Ti N Ti N Ti N Ti N Ti N Ti N Ti N Ti N Ti N Ti N Ti N Ti N Ti N Mo Mo Mo Mo Mo Mo Mo Mo Mo Mo Mo Mo Mo Mo Mo Mo Mo Mo Mo Mo Mo Mo Mo Mo Mo Mo Mo Mo Mo Mo Mo Mo Mo Mo Mo Mo Mo Mo Mo Mo Mo Mo Mo Mo Mo Mo Mo Mo Mo Mo Mo Mo Mo Mo Mo Mo Mo Mo Mo Mo Mo Mo Mo Mo La", "lowest_form_A": [[6.43, -4.07, 19.22], [6.33, -6.25, 19.46], [2.11, 0.07, 19.35], [2.19, -2.01, 19.34], [4.27, -2.09, 19.35], [4.25, -4.17, 19.46], [10.57, 0.07, 19.35], [10.54, -2.02, 19.36], [6.41, 4.2, 19.25], [6.34, 2.15, 19.35], [8.4, 2.21, 19.25], [8.48, 0.04, 19.36], [8.42, -2.08, 19.26], [2.19, 2.15, 19.35], [4.27, 2.18, 19.27], [4.27, 0.07, 19.15], [6.38, 0.07, 19.27], [6.35, -2.0, 19.35], [5.86, 5.15, 21.56], [5.78, -4.72, 21.58], [9.35, 1.66, 21.56], [2.71, -1.48, 21.5], [2.71, 1.81, 21.5], [9.28, -1.22, 21.51], [6.01, -1.49, 21.5], [6.02, 1.83, 21.51], [6.37, 2.16, 12.8], [6.33, 0.04, 12.87], [8.4, 0.11, 12.98], [8.44, -2.02, 13.04], [4.28, 4.25, 13.01], [4.25, 2.18, 12.92], [4.22, 0.12, 12.97], [4.23, -2.01, 13.02], [6.34, -2.07, 12.99], [6.34, -4.12, 12.88], [8.4, -4.15, 13.0], [2.12, 0.1, 12.9], [2.1, -1.99, 12.99], [8.48, 2.19, 12.9], [4.29, -4.12, 12.99], [10.55, 0.08, 13.04], [6.37, -6.19, 13.0], [6.34, 4.27, 12.94], [6.35, 0.08, 15.04], [6.34, -2.02, 15.08], [8.45, -2.02, 15.07], [2.15, 2.17, 15.07], [4.26, 2.17, 15.04], [4.24, 0.07, 15.03], [4.23, -2.02, 15.05], [4.24, -4.12, 15.1], [6.35, -4.13, 15.09], [0.05, 0.07, 15.08], [2.15, 0.07, 15.05], [2.15, -2.02, 15.06], [8.45, 2.17, 15.06], [8.45, 0.08, 15.07], [10.55, 0.08, 15.07], [10.55, -2.03, 15.1], [6.35, 4.26, 15.06], [6.35, 2.17, 15.02], [6.33, -2.02, 17.2], [6.35, -4.14, 17.18], [2.17, 2.14, 17.19], [2.14, 0.07, 17.21], [4.24, 0.06, 17.19], [4.25, -2.05, 17.21], [4.25, -4.15, 17.26], [10.56, 0.07, 17.23], [6.34, -6.24, 17.25], [6.36, 4.27, 17.18], [2.17, -2.01, 17.19], [8.46, 2.17, 17.18], [8.48, 0.07, 17.21], [8.45, -2.03, 17.19], [10.56, -2.0, 17.23], [4.26, 2.17, 17.18], [6.34, 2.15, 17.2], [6.36, 0.07, 17.18], [1.27, 0.18, 23.03], [7.55, -2.97, 22.99], [4.4, -2.94, 23.03], [4.4, 0.18, 22.94], [4.4, 3.32, 22.99], [10.69, 0.18, 23.17], [7.53, 0.19, 22.99], [7.54, 3.32, 22.99], [3.23, 2.14, 0.97], [9.51, -1.02, 0.98], [6.37, -1.0, 0.97], [6.37, 2.13, 0.97], [6.38, 5.28, 0.99], [6.39, -4.15, 1.0], [9.51, 2.15, 0.99], [3.23, -1.0, 0.97], [4.8, 3.7, 2.53], [11.11, 0.56, 2.57], [7.95, 0.56, 2.52], [7.95, 3.71, 2.52], [1.66, 0.56, 2.54], [7.96, -2.59, 2.52], [4.8, -2.58, 2.53], [4.81, 0.56, 2.49], [9.53, 2.13, 4.13], [3.24, -1.02, 4.12], [6.39, 5.28, 4.13], [6.39, -4.18, 4.13], [6.39, -1.02, 4.12], [6.39, 2.13, 4.12], [3.24, 2.12, 4.12], [9.54, -1.03, 4.12], [4.82, -2.6, 5.66], [4.81, 0.55, 5.66], [1.68, 0.54, 5.73], [7.97, -2.62, 5.67], [7.98, 0.54, 5.68], [7.96, 3.7, 5.66], [4.81, 3.7, 5.68], [11.13, 0.54, 5.69], [6.41, -1.0, 7.26], [6.41, 2.1, 7.22], [3.25, 2.09, 7.3], [9.54, -1.02, 7.25], [9.52, 2.11, 7.26], [3.24, -1.02, 7.27], [6.42, 5.27, 7.3], [6.43, -4.22, 7.27], [8.13, 0.38, 8.88], [8.01, 3.71, 8.74], [4.74, 3.78, 8.77], [4.86, -2.65, 8.71], [4.8, 0.5, 8.75], [-1.36, 0.69, 8.76], [7.83, -2.73, 8.75], [9.01, 2.26, 10.78], [6.12, 4.45, 10.82], [6.06, -3.84, 10.62], [6.27, -0.54, 10.74], [6.54, 1.97, 10.06], [4.07, 2.41, 10.82], [10.46, -0.08, 11.0], [4.12, -1.92, 10.96], [8.61, -1.93, 10.99], [1.86, 0.36, 10.08]], "top_of_the_easiest_route_A": [[6.43, -4.07, 19.22], [6.33, -6.25, 19.46], [2.11, 0.07, 19.35], [2.19, -2.01, 19.34], [4.27, -2.09, 19.35], [4.25, -4.17, 19.46], [10.57, 0.07, 19.35], [10.54, -2.02, 19.36], [6.41, 4.2, 19.25], [6.34, 2.15, 19.35], [8.4, 2.21, 19.25], [8.48, 0.04, 19.36], [8.42, -2.08, 19.26], [2.19, 2.15, 19.35], [4.27, 2.18, 19.27], [4.27, 0.07, 19.15], [6.38, 0.07, 19.27], [6.35, -2.0, 19.35], [5.86, 5.15, 21.56], [5.78, -4.72, 21.58], [9.35, 1.66, 21.56], [2.71, -1.48, 21.5], [2.71, 1.81, 21.5], [9.28, -1.22, 21.51], [6.01, -1.49, 21.5], [6.02, 1.83, 21.51], [6.24, 2.18, 12.9], [6.31, 0.05, 12.85], [8.37, 0.14, 13.06], [8.45, -1.99, 13.04], [4.27, 4.24, 13.1], [4.2, 2.18, 12.78], [4.28, 0.08, 12.97], [4.21, -2.02, 13.01], [6.38, -2.05, 12.95], [6.35, -4.09, 12.89], [8.43, -4.07, 12.96], [2.11, 0.08, 13.02], [2.03, -2.06, 13.01], [8.36, 2.2, 13.03], [4.19, -4.06, 13.02], [10.48, 0.13, 12.81], [6.24, -6.15, 12.9], [6.28, 4.33, 12.85], [6.33, 0.07, 15.05], [6.33, -2.02, 15.06], [8.43, -2.02, 15.1], [2.13, 2.18, 15.06], [4.23, 2.17, 15.03], [4.22, 0.08, 15.04], [4.22, -2.02, 15.05], [4.22, -4.12, 15.1], [6.34, -4.12, 15.09], [0.02, 0.09, 15.05], [2.11, 0.08, 15.03], [2.12, -2.01, 15.09], [8.39, 2.2, 15.09], [8.43, 0.09, 15.09], [10.53, 0.1, 15.07], [10.53, -2.01, 15.09], [6.33, 4.3, 15.07], [6.31, 2.18, 15.04], [6.33, -2.01, 17.2], [6.34, -4.13, 17.18], [2.16, 2.15, 17.2], [2.13, 0.07, 17.2], [4.23, 0.06, 17.2], [4.24, -2.04, 17.21], [4.25, -4.15, 17.25], [10.55, 0.08, 17.22], [6.32, -6.23, 17.25], [6.34, 4.28, 17.18], [2.16, -2.0, 17.21], [8.44, 2.18, 17.19], [8.47, 0.07, 17.2], [8.44, -2.03, 17.2], [10.55, -2.0, 17.19], [4.24, 2.18, 17.18], [6.33, 2.16, 17.19], [6.35, 0.07, 17.18], [1.28, 0.17, 23.02], [7.56, -2.98, 22.99], [4.42, -2.95, 23.03], [4.41, 0.17, 22.94], [4.42, 3.31, 22.98], [10.7, 0.17, 23.17], [7.54, 0.18, 22.98], [7.56, 3.31, 23.0], [3.27, 2.12, 0.97], [9.54, -1.04, 0.98], [6.4, -1.02, 0.97], [6.4, 2.11, 0.97], [6.41, 5.26, 0.98], [6.42, -4.17, 0.99], [9.54, 2.13, 0.99], [3.26, -1.02, 0.98], [4.84, 3.67, 2.51], [11.15, 0.53, 2.57], [7.99, 0.53, 2.52], [8.0, 3.68, 2.53], [1.7, 0.53, 2.52], [8.0, -2.62, 2.52], [4.84, -2.61, 2.53], [4.85, 0.53, 2.51], [9.59, 2.09, 4.14], [3.29, -1.06, 4.13], [6.45, 5.23, 4.12], [6.45, -4.21, 4.12], [6.44, -1.05, 4.12], [6.45, 2.09, 4.14], [3.3, 2.09, 4.12], [9.59, -1.06, 4.12], [4.88, -2.64, 5.69], [4.88, 0.5, 5.7], [1.74, 0.49, 5.66], [8.04, -2.64, 5.66], [8.04, 0.5, 5.67], [8.05, 3.65, 5.7], [4.88, 3.64, 5.66], [11.17, 0.49, 5.67], [6.47, -1.06, 7.28], [6.5, 2.04, 7.3], [3.37, 2.08, 7.26], [9.63, -1.11, 7.25], [9.65, 2.05, 7.29], [3.34, -1.08, 7.29], [6.5, 5.15, 7.23], [6.5, -4.22, 7.22], [8.01, 0.55, 8.8], [8.19, 3.72, 8.91], [4.99, 3.52, 8.82], [11.37, 0.36, 8.69], [5.02, -2.77, 8.76], [4.82, 0.42, 8.93], [1.66, 0.6, 8.7], [7.98, -2.74, 8.73], [8.09, 2.21, 10.92], [2.28, -0.1, 11.01], [6.46, 4.81, 10.58], [6.62, -4.06, 10.59], [6.34, -0.52, 10.64], [10.42, 1.32, 10.67], [4.03, -2.04, 10.96], [10.02, -4.29, 10.58], [9.32, -1.34, 10.67]]}, "run_times": ["search for forms and paths on the learned potential PET-MAD, 24 runs (127 to 146 atoms): 2 to 3,777 s each on 8 vCPUs (AMD EPYC 9755).", "search for forms and paths on the learned potential PET-MAD, 3 runs (145 to 147 atoms): 1 to 10,445 s each on 16 vCPUs (AMD EPYC 9755).", "force constants on the learned potential PET-MAD, from which DFT's optimiser starts, 13 runs (145 to 146 atoms): 60 to 493 s each on 8 vCPUs (AMD EPYC 9755).", "r²SCAN relaxations of forms, paths and saddles in the DFT code, 18 runs (145 to 146 atoms): 12 to 475 s each on one H100.", "r²SCAN single point, with a search for lower electronic states, in the DFT code, 14 runs (127 to 146 atoms): 40 to 70 s each on one H100.", "PBEsol stresses of the perfect crystal, for its lattice, in the DFT code (1 atoms): 5 s on 16 vCPUs (AMD EPYC).", "PBEsol single point, with a search for lower electronic states, in the DFT code, 7 runs (127 to 146 atoms): 25 to 42 s each on one H100.", "RPBE stresses of the perfect crystal, for its lattice, in the DFT code (1 atoms): 4 s on 16 vCPUs (AMD EPYC).", "RPBE single point, with a search for lower electronic states, in the DFT code, 7 runs (127 to 146 atoms): 21 to 29 s each on one H100.", "r²SCAN single point, with a search for lower electronic states, in the DFT code (146 atoms): 46 s on one H200.", "PBEsol single point, with a search for lower electronic states, in the DFT code (146 atoms): 37 s on one H200.", "RPBE single point, with a search for lower electronic states, in the DFT code (146 atoms): 33 s on one H200.", "r²SCAN relaxations of forms, paths and saddles in the DFT code, in which at least one calculation stopped for want of memory, 3 runs: 726 to 2,051 s each on 8 vCPUs (AMD EPYC 9755).", "r²SCAN relaxations of forms, paths and saddles in the DFT code, 3 runs (127 to 128 atoms): 600 to 1,184 s each on 16 vCPUs (AMD EPYC 9755).", "r²SCAN relaxations of forms, paths and saddles in the DFT code (127 atoms): 967 s on 8 vCPUs (AMD EPYC 9755).", "r²SCAN single point, with a search for lower electronic states, in the DFT code (128 atoms): 387 s on 16 vCPUs (AMD EPYC).", "PBEsol single point, with a search for lower electronic states, in the DFT code (128 atoms): 217 s on 16 vCPUs (AMD EPYC).", "RPBE single point, with a search for lower electronic states, in the DFT code (128 atoms): 160 s on 16 vCPUs (AMD EPYC)."]}